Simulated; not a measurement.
{"material": "amorphous SiO₂/largely crystalline HfO₂ with an oxide layer of 50% P and 50% U", "family": "dipole layers between amorphous silica and largely crystalline hafnia", "design": {"dopant": "U", "codopant": "P", "share": 50}, "added_cations_1e14_per_cm2": {"P": 3.63, "U": 3.63}, "method": "Learned potentials made this structure. NEP89 quenched the two films, and PET-MAD relaxed them, and then, with every mass set to 25 u, melted the middle of the stack at 5000 K, held it at 3200 K for 4.5 ps, cooled it to 1400 K in 9 ps and then to 100 K, and relaxed it. r²SCAN at 500 eV (PAW, Γ point, dipole correction) then relaxed it for up to 12 steps, towards 0.12 eV/Å. Atoms tagged 0 stayed where the potentials put them, and those tagged 2 moved as one body. The undoped stacks' and crystalline oxides' values were calculated beforehand in the DFT code, with the same PAW files. A threshold shift is the vacuum step of a blank, which is the same stack with a layer of HfO₂, less this stack's. In trials with P alone, no chain of bonds joined the silica to the hafnia in 3 of 16 cells. The shift of such a cell is that of two separate faces with the oxide between them, and not of a bonded gate stack.", "check_against_measurements": "This method missed its check: for six elements, differences between mean shifts were 0.32 V off, where 0.25 was allowed and predicting no change gives 0.44. That supports a large change's direction, and not its size. The other quantities are unchecked. No measured shift was compared for P. No measured shift was compared for U.", "limits": "There is no silicon channel, gate metal or fixed charge, and the layer was put at the interface by hand. The potentials have no explicit long-range electrostatics. PET-MAD's energies favour large dipoles more than r²SCAN's do, so it probably exaggerates differences between layers. The slab's free faces can set its gap. The melt's height is fixed by an assumed volume for each oxide, which the added thickness mostly repeats.", "note": "This is one small glass. Its step scatters from glass to glass by 0.6 to 1.2 V, depending on the layer, so only the mean of many is a prediction. A state's shares are as the DFT code divides it among the atoms, and another division would give other shares.", "zero_of_the_shifts": "The blank only adds HfO₂ to HfO₂, which should shift nothing, yet its vacuum step lies 0.26 ± 0.05 V from that of the stack with no layer, for an unknown cause. So the zero of these shifts is unsure by about that much, and those from the blank were mostly more negative than the measured ones.", "threshold_shift_of_all_cells_V": {"mean": -0.467, "standard_error": 0.073, "cells": 119, "mean_from_the_stack_with_no_layer": -0.19}, "r2SCAN": {"vacuum_step_hafnia_less_silica_eV": -0.43, "slab_gap_eV": 0.734, "highest_filled_state_shares": {"Si": 0.0, "O": 0.96, "Hf": 0.04, "U": 0.0, "P": 0.0}, "lowest_empty_state_shares": {"Si": 0.0, "O": 0.08, "Hf": 0.0, "U": 0.92, "P": 0.0}, "threshold_shift_V": -0.989, "largest_force_left_eV_per_angstrom": 0.053, "dopants": {"P": {"effective_coordination_number": 3.94, "oxygen_bond_angstrom": 1.54, "share_of_its_oxygens_on_Si": 0.06, "share_of_its_oxygens_on_Hf": 0.62}, "U": {"effective_coordination_number": 4.29, "oxygen_bond_angstrom": 2.011, "share_of_its_oxygens_on_Si": 0.35, "share_of_its_oxygens_on_Hf": 0.4}}, "Si_O_Si_bridges": 44, "oxygens_on_one_Si": 8, "O_O_bonds": 0}, "structure_from_the_learned_potentials": {"cell_angstrom": [10.5, 10.5, 31.0], "elements": "Si O O Si Si Si Si O O Si Si O Si O O O O O O Si O O Si O O O O Si O Si O Si O O O O O O Si O O O Si O Si O Si Si O Si O Si Si O O Si O O O O O O O Si O Si O O O O O O O O O Hf Hf Hf O O O Hf O Hf O Hf O Hf Hf Hf O O O Hf O O Hf Hf O O Hf Hf O O O Hf O O Hf O O Hf O O O O O Hf Hf O O Hf O O Hf O O Hf Hf O O O O O O O O O O O Hf O O O U O O O O O P O O O O U O U O P O U O O O O O P O O O P O O", "tags": "000110000011010101110110011001011111011101001111100011011110010010101010121212222212222122112112112121211122111211212122112212222111211211211122111111111111111111111111111111", "positions_angstrom": [[0.76, 0.581, 6.167], [4.452, 4.374, 8.333], [8.65, 3.185, 7.056], [4.367, 2.563, 11.43], [9.657, 5.356, 10.515], [4.683, 7.5, 6.867], [5.706, 1.906, 6.26], [0.191, 9.733, 6.874], [2.17, 0.05, 5.515], [8.631, 1.666, 6.467], [6.986, 6.688, 11.061], [2.668, 5.835, 9.597], [9.533, 9.768, 8.017], [10.37, 6.757, 10.071], [4.379, 6.017, 6.254], [3.636, 3.89, 10.894], [1.183, 1.844, 7.092], [0.702, 1.609, 14.203], [10.281, 4.796, 18.532], [9.739, 1.304, 13.464], [5.341, 3.475, 5.995], [5.519, 9.896, 9.524], [5.8, 4.603, 12.985], [3.704, 10.429, 7.77], [3.813, 7.754, 8.222], [2.405, 10.135, 13.584], [1.618, 9.837, 16.034], [9.352, 4.511, 7.66], [2.787, 3.875, 6.356], [2.961, 4.65, 14.418], [4.206, 8.718, 5.876], [0.746, 5.22, 12.812], [10.221, 10.142, 9.465], [6.059, 1.319, 17.875], [0.119, 4.536, 11.495], [8.027, 8.238, 14.786], [7.197, 1.58, 5.717], [6.703, 8.287, 11.415], [3.226, 4.339, 9.424], [5.929, 5.75, 11.838], [8.646, 0.603, 7.71], [4.38, 1.604, 10.092], [1.56, 3.396, 7.304], [2.054, 3.38, 8.849], [3.237, 7.332, 9.636], [4.449, 4.869, 13.832], [0.777, 7.642, 11.07], [3.029, 0.18, 12.204], [1.988, 8.205, 10.155], [7.62, 7.162, 8.015], [9.89, 1.242, 5.474], [4.726, 0.668, 8.8], [5.312, 8.97, 10.868], [3.51, 1.715, 12.53], [8.622, 8.436, 8.012], [0.263, 10.397, 10.98], [6.995, 6.704, 9.428], [4.449, 7.613, 10.635], [5.682, 3.139, 12.197], [9.582, 4.357, 9.256], [0.354, 4.46, 7.025], [1.864, 0.255, 11.055], [4.675, 0.869, 5.54], [4.265, 4.461, 6.709], [9.972, 1.008, 11.869], [3.661, 10.243, 6.145], [0.064, 8.942, 11.702], [8.454, 5.859, 7.431], [8.86, 2.58, 13.836], [5.608, 1.663, 7.877], [4.394, 9.871, 11.854], [6.298, 7.531, 7.128], [5.886, 5.182, 17.572], [6.572, 1.52, 25.524], [0.751, 2.792, 19.665], [5.134, 1.518, 23.998], [6.047, 10.315, 21.394], [10.39, 5.014, 23.994], [6.246, 10.267, 23.711], [9.017, 5.012, 25.462], [3.72, 6.774, 23.518], [10.384, 1.518, 23.995], [7.538, 7.522, 17.796], [5.132, 8.52, 24.004], [3.718, 10.272, 23.516], [7.72, 10.267, 25.096], [8.979, 3.258, 23.51], [7.321, 6.91, 21.388], [7.722, 6.766, 25.096], [7.723, 3.263, 25.094], [2.636, 8.056, 21.509], [0.681, 6.811, 19.884], [3.761, 8.524, 25.476], [9.596, 6.785, 18.301], [4.914, 5.061, 21.954], [8.972, 6.768, 23.511], [1.173, 8.656, 20.469], [9.0, 10.297, 20.628], [1.32, 8.519, 25.523], [5.085, 3.325, 19.668], [2.47, 6.768, 25.1], [0.33, 10.214, 17.735], [6.255, 3.266, 23.703], [2.928, 3.398, 15.43], [8.142, 3.313, 19.449], [4.074, 3.291, 21.344], [1.006, 3.266, 23.703], [6.578, 5.014, 25.524], [9.805, 2.838, 17.924], [5.276, 8.388, 21.89], [10.126, 4.528, 21.732], [2.471, 3.266, 25.097], [3.372, 6.901, 18.933], [10.343, 1.515, 21.615], [0.999, 6.768, 23.71], [3.803, 7.984, 14.091], [0.997, 10.269, 23.71], [0.834, 4.895, 20.265], [2.467, 10.269, 25.1], [9.013, 8.518, 25.466], [0.875, 1.586, 17.169], [6.504, 3.281, 18.319], [3.762, 1.519, 25.472], [3.728, 3.265, 23.514], [8.381, 3.333, 21.501], [6.247, 6.769, 23.712], [1.326, 5.016, 25.523], [10.384, 8.519, 23.996], [5.138, 5.016, 23.999], [9.457, 0.944, 18.76], [7.722, 1.236, 21.404], [10.086, 5.422, 13.885], [8.969, 10.269, 23.509], [8.016, 3.108, 16.864], [5.778, 6.85, 19.962], [6.573, 8.517, 25.526], [5.104, 1.571, 21.93], [9.923, 8.884, 19.059], [1.32, 1.522, 25.524], [1.22, 0.304, 19.97], [3.996, 6.718, 21.161], [9.441, 9.602, 16.419], [3.766, 5.017, 25.468], [9.012, 1.513, 25.469], [5.707, 7.14, 17.792], [10.284, 9.048, 21.748], [7.414, 4.929, 21.817], [8.383, 5.9, 11.364], [3.514, 7.772, 16.72], [0.077, 8.312, 14.62], [1.09, 1.662, 20.677], [1.974, 4.266, 13.178], [4.801, 0.055, 19.729], [5.529, 9.32, 17.672], [8.546, 6.557, 19.955], [2.263, 1.36, 15.387], [7.115, 10.126, 19.439], [8.791, 4.348, 15.161], [2.278, 6.024, 14.959], [9.195, 9.096, 14.977], [10.358, 3.622, 16.054], [2.114, 8.12, 14.64], [2.112, 9.019, 18.521], [8.908, 5.836, 16.504], [2.354, 2.077, 21.371], [3.793, 0.981, 16.215], [1.288, 6.752, 12.357], [5.858, 10.499, 18.608], [1.179, 7.094, 17.331], [2.744, 4.918, 20.797], [9.19, 10.385, 14.072], [2.501, 7.653, 17.872], [7.021, 4.678, 14.059], [7.713, 8.955, 21.469]]}, "structure_after_r2SCAN": {"cell_angstrom": [10.5, 10.5, 31.0], "elements": "Si O O Si Si Si Si O O Si Si O Si O O O O O O Si O O Si O O O O Si O Si O Si O O O O O O Si O O O Si O Si O Si Si O Si O Si Si O O Si O O O O O O O Si O Si O O O O O O O O O Hf Hf Hf O O O Hf O Hf O Hf O Hf Hf Hf O O O Hf O O Hf Hf O O Hf Hf O O O Hf O O Hf O O Hf O O O O O Hf Hf O O Hf O O Hf O O Hf Hf O O O O O O O O O O O Hf O O O U O O O O O P O O O O U O U O P O U O O O O O P O O O P O O", "tags": "000110000011010101110110011001011111011101001111100011011110010010101010121212222212222122112112112121211122111211212122112212222111211211211122111111111111111111111111111111", "positions_angstrom": [[0.76, 0.581, 6.167], [4.452, 4.374, 8.333], [8.65, 3.185, 7.056], [4.394, 2.521, 11.422], [9.714, 5.338, 10.514], [4.683, 7.5, 6.867], [5.706, 1.906, 6.26], [0.191, 9.733, 6.874], [2.17, 0.05, 5.515], [8.631, 1.666, 6.467], [7.049, 6.682, 11.075], [2.711, 5.818, 9.627], [9.533, 9.768, 8.017], [10.489, 6.694, 10.046], [4.379, 6.017, 6.254], [3.669, 3.853, 10.893], [1.183, 1.844, 7.092], [0.794, 1.463, 14.132], [10.36, 4.464, 18.546], [9.805, 1.095, 13.506], [5.341, 3.475, 5.995], [5.551, 9.892, 9.5], [5.901, 4.501, 12.962], [3.704, 10.429, 7.77], [3.813, 7.754, 8.222], [2.541, 10.011, 13.601], [1.705, 9.598, 15.992], [9.352, 4.511, 7.66], [2.787, 3.875, 6.356], [3.038, 4.468, 14.356], [4.206, 8.718, 5.876], [0.813, 5.087, 12.804], [10.239, 10.101, 9.467], [6.183, 0.915, 17.869], [0.146, 4.467, 11.478], [8.158, 7.992, 14.592], [7.197, 1.58, 5.717], [6.771, 8.286, 11.412], [3.24, 4.316, 9.432], [6.033, 5.704, 11.869], [8.646, 0.603, 7.71], [4.354, 1.572, 10.087], [1.56, 3.396, 7.304], [2.054, 3.38, 8.849], [3.306, 7.302, 9.653], [4.543, 4.702, 13.823], [0.858, 7.556, 11.091], [3.083, 0.121, 12.202], [2.092, 8.174, 10.248], [7.62, 7.162, 8.015], [9.89, 1.242, 5.474], [4.726, 0.668, 8.8], [5.382, 8.95, 10.838], [3.562, 1.656, 12.531], [8.622, 8.436, 8.012], [0.282, 10.3, 10.988], [7.027, 6.689, 9.438], [4.561, 7.565, 10.601], [5.753, 3.071, 12.123], [9.582, 4.357, 9.256], [0.354, 4.46, 7.025], [1.871, 0.2, 11.108], [4.675, 0.869, 5.54], [4.265, 4.461, 6.709], [9.941, 0.848, 11.9], [3.661, 10.243, 6.145], [0.101, 8.839, 11.697], [8.454, 5.859, 7.431], [8.874, 2.332, 13.897], [5.608, 1.663, 7.877], [4.441, 9.825, 11.82], [6.298, 7.531, 7.128], [5.956, 4.802, 17.63], [6.684, 1.13, 25.533], [0.835, 2.441, 19.654], [5.246, 1.129, 24.007], [6.153, 9.946, 21.426], [10.501, 4.625, 24.003], [6.358, 9.878, 23.72], [9.128, 4.623, 25.471], [3.832, 6.385, 23.528], [10.496, 1.129, 24.004], [7.536, 7.1, 17.843], [5.243, 8.13, 24.013], [3.83, 9.882, 23.525], [7.831, 9.878, 25.105], [9.09, 2.869, 23.52], [7.485, 6.528, 21.469], [7.834, 6.377, 25.106], [7.834, 2.874, 25.103], [2.741, 7.676, 21.501], [0.816, 6.455, 19.854], [3.872, 8.134, 25.485], [9.701, 6.454, 18.324], [5.032, 4.662, 21.966], [9.084, 6.379, 23.521], [1.3, 8.295, 20.458], [9.106, 9.902, 20.659], [1.432, 8.13, 25.532], [5.204, 2.915, 19.697], [2.581, 6.379, 25.11], [0.383, 9.879, 17.729], [6.367, 2.877, 23.712], [2.976, 3.211, 15.366], [8.238, 2.926, 19.453], [4.167, 2.907, 21.366], [1.117, 2.877, 23.712], [6.689, 4.625, 25.533], [9.862, 2.527, 17.938], [5.398, 7.983, 21.892], [10.255, 4.156, 21.729], [2.583, 2.877, 25.106], [3.514, 6.586, 18.801], [10.435, 1.157, 21.607], [1.11, 6.379, 23.719], [3.908, 7.792, 13.923], [1.108, 9.88, 23.719], [0.948, 4.542, 20.265], [2.579, 9.88, 25.109], [9.124, 8.129, 25.476], [0.916, 1.275, 17.129], [6.594, 2.887, 18.345], [3.874, 1.13, 25.482], [3.839, 2.876, 23.524], [8.506, 2.939, 21.525], [6.359, 6.38, 23.722], [1.437, 4.626, 25.532], [10.495, 8.13, 24.005], [5.25, 4.626, 24.009], [9.539, 0.598, 18.727], [7.818, 0.851, 21.412], [10.19, 5.164, 13.933], [9.08, 9.88, 23.518], [8.085, 2.855, 16.859], [5.87, 6.46, 19.964], [6.684, 8.128, 25.536], [5.206, 1.195, 21.936], [10.02, 8.54, 19.064], [1.431, 1.132, 25.534], [1.288, -0.05, 19.946], [4.113, 6.339, 21.262], [9.539, 9.119, 16.43], [3.878, 4.628, 25.478], [9.124, 1.124, 25.478], [5.713, 6.748, 17.887], [10.414, 8.657, 21.742], [7.538, 4.533, 21.806], [8.476, 5.947, 11.364], [3.554, 7.536, 16.614], [0.204, 8.058, 14.525], [1.171, 1.306, 20.66], [2.063, 4.131, 13.098], [4.915, -0.305, 19.746], [5.611, 8.918, 17.72], [8.671, 6.245, 19.996], [2.293, 1.176, 15.404], [7.228, 9.73, 19.448], [8.868, 4.096, 15.172], [2.372, 5.856, 14.888], [9.336, 8.785, 14.927], [10.421, 3.342, 16.065], [2.275, 7.964, 14.605], [2.2, 8.694, 18.484], [9.012, 5.589, 16.508], [2.442, 1.706, 21.349], [3.791, 0.825, 16.299], [1.336, 6.634, 12.369], [5.974, 10.114, 18.634], [1.254, 6.777, 17.298], [2.867, 4.565, 20.776], [9.363, 10.188, 14.198], [2.577, 7.356, 17.787], [7.12, 4.506, 14.028], [7.822, 8.584, 21.497]]}, "run_times": ["melt and quench of 2 cells with the learned potential PET-MAD, 64 runs (174 atoms): 2,369 to 5,615 s each on 4 vCPUs (AMD EPYC, Intel Xeon).", "r²SCAN relaxation, 128 runs (174 atoms): 483 to 8,116 s each on 16 vCPUs (AMD EPYC, Intel Xeon).", "HSE06 single point, 4 runs (174 atoms): 619 to 844 s each on 16 vCPUs (AMD EPYC)."]}